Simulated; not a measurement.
{"formula": "As2S3", "space_group": "P2_1/c", "property": "point defect", "of": {"defect": "interstitial S"}, "method": {"name": "HSE06 supercell at one k-point, with the atoms held where r²SCAN+rVV10 left them after a search in PBEsol, and corrected for its size", "program": "VASP 6.6.1, with our DFT code for the band gap and the permittivities, and pydefect 0.10.1 for the correction", "known_error": "This sort of defect wasn't checked systematically, but donors' levels deeper than 0.1 eV were 0.3 eV from measured ones on average, and anion vacancies' 0.5 eV."}, "notes": ["Charges from +2 to −2 were calculated, in a supercell of 60 atoms whose images lie 9.6 Å apart. There, at one mean-value k-point, away from Γ, VASP relaxed 19 defect structures with PBEsol, and then, with r²SCAN+rVV10, the best at each charge that the defect held. A relaxation stops, often at its first step in the second functional, once it is predicted to gain under 4 meV more in the first or 8 meV in the second, and that gain is counted. One that runs out of steps may have up to 50 meV left. The size correction (after Kumagai and Oba) uses a static permittivity of 5.7 to 12.7 by axis.", "Only its likeliest places were calculated, so a lower one may have been missed. Only the nearest neighbours are listed, so longer bonds may be left out.", "The remaining notes are on the crystal's structure and ground state.", "The gap in r²SCAN+rVV10 is typically 20 to 30% too narrow, by our tests."], "caution": "Some of these results are doubtful; see the notes after them.", "values": {"host_band_gap_eV": 2.72, "stable_charges": [2, 0, -2], "transition_levels": [{"charges": "+2/0", "above_valence_band_eV": 0.52, "below_conduction_band_eV": 2.2}, {"charges": "0/-2", "above_valence_band_eV": 2.14, "below_conduction_band_eV": 0.58}]}, "structure": {"cell": {"a": 4.28, "b": 9.634, "c": 12.196, "beta": 110.07}, "sites": [["As", "4e", 0.0992, 0.3075, 0.2342], ["As", "4e", 0.3762, 0.179, 0.0129], ["S", "4e", 0.0569, 0.7061, 0.1224], ["S", "4e", 0.1672, 0.1028, 0.1517], ["S", "4e", 0.3865, 0.6222, 0.9007]], "relaxed_in": "r²SCAN+rVV10", "starting_structure": "a measured one from the Crystallography Open Database"}, "ground_state": {"method": "r²SCAN+rVV10", "program": "our DFT code", "energy_above_hull_meV_per_atom": 0, "magnetic_order": "none"}, "notes_on_the_results": {"notes": ["VASP then ran HSE06 on five of the defect's structures and on the perfect cell, with the atoms held. Those are the states that were stable in r²SCAN or might become so, and the hybrid hasn't tested any other charge. The valence-band top is the perfect cell's highest level, moved by r²SCAN's step from its k-point to the true top, and the gap of 2.7 eV is HSE06's by our DFT code.", "As the Fermi level rises through the gap, the defect's charge goes from +2 to 0, then −2. (+2/0) lies 0.52 eV above the valence-band top and 2.20 eV below the conduction-band bottom. It takes more than one electron at once (negative U), and there the charge +1 lies 0.26 eV higher. (0/−2) lies 2.14 eV above the valence-band top and 0.58 eV below the conduction-band bottom. It takes more than one electron at once (negative U), and there the charge −1 lies 0.88 eV higher.", "Counting from the valence-band top, the study from r²SCAN+rVV10's energies, in the same gap, has (+2/0) at 0.56 eV; (0/−2) at 2.04 eV.", "At a charge of −2, it has 2 As at 2.21 to 2.33 Å, and one As atom has moved 1.3 Å away from it. At a charge of 0, it has 1 S at 2.00 Å and 1 As at 2.25 Å, and 2 S atoms have moved 0.6 to 0.8 Å away from it. At a charge of +2, it has 2 S at 2.04 to 2.09 Å.", "HSE06 often makes so wide a gap too narrow, by a few tenths of an eV or, in the widest, by over 2 eV, so levels may lie further from one edge or both than is given, and one just inside the true gap may be missed."]}, "run_times": {"this_property": ["Our DFT code, r²SCAN single point (20 atoms, 20 k-points): 9 s on 4 vCPUs (AMD EPYC).", "Our DFT code, r²SCAN single point (20 atoms, 84 k-points): 10 s on 16 vCPUs (AMD EPYC).", "Our DFT code, r²SCAN single point with band energies, 4 runs (20 atoms): from 6 s (20 k-points, bands at 37 k-points) to 14 s (20 k-points, bands at 72 k-points) on 16 vCPUs (AMD EPYC), summing to 38 s.", "Our DFT code, HSE06 single point with band energies (20 atoms, 24 k-points, bands at 1 k-point): 3.0 min on 16 vCPUs (AMD EPYC).", "Our DFT code, r²SCAN DFPT Γ-point phonons, permittivity and Born charges with their ground state (20 atoms, 45 k-points, 45-point k-mesh for the density and further k-points of its own for the field's response): 2.1 min on 16 vCPUs (AMD EPYC).", "pydefect, finite-size charge corrections, 21 runs: 2 to 3 s each on 4 vCPUs, summing to 52 s.", "Its runs, timed or not, include those on the perfect crystal, and the semilocal search for the defect's structures."]}}